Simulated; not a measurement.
{"formula": "Cu2ZnHfS4", "space_group": "I-42m", "property": "lattice thermal conductivity", "of": {"temperature_K": 300}, "method": {"name": "the phonons' Boltzmann equation with three-phonon, four-phonon and isotope scattering, and wave-like tunnelling between branches, on forces from r²SCAN", "program": "The DFT code, phono3py 4.13 and FourPhonon 1.3, with our own scripts for the force constants", "known_error": "In our test of r²SCAN near 300 K on 44 crystals that are bonded in three dimensions, it lay typically 13% above single crystals' measured values and 50% above polycrystals', and one in ten was off by a factor of 2."}, "notes": ["The crystal is taken as perfectly ordered, and any mixing of its elements on one kind of site, as in a solid solution, would usually lower the conductivity, and greatly if their masses differ widely.", "The conductivity is a mean over directions, for the perfect lattice as it is at 0 K, whether or not that survives to this temperature.", "The force constants were fitted to the forces in 140 randomly displaced supercells, with Born charges found by perturbation theory with r²SCAN.", "The strongest bonds set the cubic forces' share, which says little of a loosely held atom.", "The carriers' medians are weighted by the heat that each mode carries, and that of the free path needn't be the product of the other two. These medians follow whichever modes still carry the heat, so more scattering can raise them.", "Branches are counted from the lowest at each wavevector.", "The phonons' mesh has 1,210 wavevectors, and a listed mode's share of the heat is that of all its equivalent wavevectors together. The modes nearest Γ also stand for the longer waves that the mesh misses, so their shares, and those of the lowest frequencies, depend on the mesh. The four-phonon rates are sampled at random, so the lifetime and share of a mode that is scattered mostly that way can be far off.", "Tunnelling between branches is in the conductivity, and is left out of the shares of the heat and of the medians.", "Wavevectors q are in the reciprocal axes of the conventional cell.", "The values leave out spin–orbit coupling.", "The remaining notes are on the crystal's structure and ground state.", "r²SCAN puts Cu's and Ag's filled d levels too high, so such a compound's gap is typically 0.6 to 1.1 eV too narrow, and can close."], "structure": {"cell": {"a": 5.451, "c": 10.617}, "sites": [["Cu", "4d", 0, 0.5, 0.25], ["Zn", "2a", 0, 0, 0], ["Hf", "2b", 0, 0, 0.5], ["S", "8i", 0.2445, 0.2445, 0.1306]], "relaxed_in": "r²SCAN", "starting_structure": "a calculated one from the Alexandria database"}, "values": {"conductivity_W_per_m_K": 3.8, "conductivity_by_axis_W_per_m_K": {"a": 3.9, "b": 3.9, "c": 3.6}, "isotopically_pure_conductivity_W_per_m_K": 3.8, "conductivity_in_100_nm_grains_W_per_m_K": 2.3, "conductivity_by_axis_within_one_100_nm_grain_W_per_m_K": {"a": 2.4, "b": 2.4, "c": 2.1}, "frequency_below_which_heat_is_carried_in_100_nm_grains_cm-1": {"50%": 45, "90%": 88}, "percent_of_heat_by_the_lowest_three_branches_in_100_nm_grains": 77, "lattice_thermal_diffusivity_mm2_per_s": 2.0, "isochoric_heat_capacity_MJ_per_m3_K": 1.91, "heat_carriers": {"median_free_path_nm": 52, "median_speed_km_per_s": 1.9, "median_lifetime_ps": 27, "percent_of_heat_capacity_that_carries_half_the_heat": 0.81}, "frequency_below_which_heat_is_carried_cm-1": {"50%": 37, "90%": 71}, "percent_of_heat_by_frequency_cm-1": {"0 to 20": 12, "20 to 30": 20, "30 to 40": 23, "40 to 50": 21, "50 to 60": 8, "60 to 70": 5, "70 to 80": 4, "80 to 90": 1, "90 to 100": 1, "over 100": 5}, "percent_of_heat_by_branch": {"1": 24, "2": 31, "3": 31, "4": 1, "5": 2, "6": 3, "7 to 24": 8}, "modes_that_carry_the_most_heat": [{"branch": 3, "at": "q = (1/11, 0, 0)", "equivalent_wavevectors": 4, "frequency_cm-1": 24, "speed_km_per_s": 4.3, "lifetime_ps": 75, "percent_of_heat": 5.7}, {"branch": 3, "at": "q = (1/11, 0, 1/5)", "equivalent_wavevectors": 8, "frequency_cm-1": 37, "speed_km_per_s": 4.2, "lifetime_ps": 42, "percent_of_heat": 5.7}, {"branch": 3, "at": "q = (1/11, 1/11, 1/5)", "equivalent_wavevectors": 8, "frequency_cm-1": 47, "speed_km_per_s": 4.3, "lifetime_ps": 36, "percent_of_heat": 4.4}, {"branch": 3, "at": "q = (1/11, 1/11, 0)", "equivalent_wavevectors": 4, "frequency_cm-1": 37, "speed_km_per_s": 4.5, "lifetime_ps": 58, "percent_of_heat": 4.2}, {"branch": 3, "at": "q = (0, 0, 1/5)", "equivalent_wavevectors": 2, "frequency_cm-1": 28, "speed_km_per_s": 4.3, "lifetime_ps": 88, "percent_of_heat": 4.0}, {"branch": 2, "at": "q = (1/11, 0, 0)", "equivalent_wavevectors": 4, "frequency_cm-1": 13, "speed_km_per_s": 2.3, "lifetime_ps": 150, "percent_of_heat": 3.2}, {"branch": 1, "at": "q = (1/11, 0, 1/5)", "equivalent_wavevectors": 8, "frequency_cm-1": 15, "speed_km_per_s": 1.7, "lifetime_ps": 100, "percent_of_heat": 2.4}, {"branch": 2, "at": "q = (1/11, 1/11, 1/5)", "equivalent_wavevectors": 8, "frequency_cm-1": 19, "speed_km_per_s": 1.8, "lifetime_ps": 94, "percent_of_heat": 2.1}], "heat_capacity_weighted_anharmonic_linewidth_percent_of_frequency": 1.9, "cubic_forces_at_classical_thermal_displacements_percent_of_harmonic": 21, "four_phonon_percent_of_heat_carrying_phonons_scattering": 22, "tunnelling_percent_of_conductivity": 3}, "ground_state": {"method": "r²SCAN", "program": "dft", "energy_above_hull_meV_per_atom": 69, "magnetic_order": "none"}, "notes_on_the_results": {"notes": ["The conductivity would be 30% higher without four-phonon scattering, and unchanged in the relaxation-time approximation.", "Our own correction for the longest sound waves, which phono3py's mesh samples poorly, gives 13% of the conductivity.", "The grains' walls are taken to scatter every phonon. The conductivity in grains includes 0.12 W/(m K) of tunnelling, which was calculated again with the walls' scattering added to the modes' widths. The values by axis within one grain include tunnelling.", "Tunnelling isn't calculated again for the mean values without four-phonon scattering and with one isotope of each element, but is held at 0.12 W/(m K).", "By the fitted force constants, the lowest optical mode at Γ is 67 cm⁻¹, moving the atoms mostly perpendicular to c, with 50% of its kinetic energy on Cu, 29% on Hf and 17% on S; and the lowest mode of the waves that double the cell, at q = (1/2, 1/2, 0), is 44 cm⁻¹, with 36% of its kinetic energy on Cu, 32% on Zn, 22% on S and 10% on Hf. A mode can be low because its atoms are heavy, so these shares needn't show which atom is held most loosely.", "A separate calculation of its harmonic spectrum, by frozen waves, found no imaginary mode at its own wavevectors."]}, "run_times": {"this_property": ["Drawing of randomly displaced supercells: 2 s on 4 vCPUs (Intel Xeon).", "r²SCAN single point, 70 runs: from 5 s (40 atoms, 9 k-points) to 31 s (40 atoms, 24 k-points) on 16 vCPUs, summing to 11 min.", "r²SCAN single point, 74 runs: from 8 s (24 atoms, 12 k-points) to 37 s (40 atoms, 2×2×2 k-mesh) on 4 vCPUs, summing to 28 min.", "r²SCAN DFPT permittivity and Born charges with their ground state (8 atoms, 147 k-points, further k-points of its own for the field's response): 16 s on 16 vCPUs (Intel Xeon).", "phono3py and FourPhonon, phonon Boltzmann transport with three-phonon scattering and randomly sampled four-phonon processes, after a fit of force constants to given forces (8 atoms, 1,210 three-phonon q-points): 2.7 min on 16 vCPUs (AMD EPYC).", "Together these used 5.6 vCPU-hours."]}}